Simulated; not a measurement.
{"series": "Cr on Sb's site in different crystals", "what_changes": "the host, in order of its band gap", "about": "These values are gathered from the members' own records, and the series may have further members that aren't given here. A pair of members is compared in the methods that have both. The methods disagree on it if two put it in opposite orders, each by more than any stated margin, and it's otherwise too close to tell if one is within that margin. Signs are counted likewise. A percentage is null where the mean size is within the margin. Agreement between methods doesn't show that they're right.", "quantities": [{"quantity": "the acceptor level, at which it turns negative, in eV above the valence-band top", "methods_and_checks": ["Each member is one guest atom in a supercell at one k-point, corrected for the cell's size, and usually by a larger cell in r²SCAN, which in narrow gaps has four. With VASP its structures were searched for in PBEsol and relaxed in r²SCAN, with rVV10 where that is named. The hybrids HSE06 and DD-RSH-CAM, in our DFT code, start mainly from those and from each other's, and r²SCAN's levels are set against HSE06's band edges, so the three aren't independent. Spin–orbit coupling is left out. Where an element has several sites, members may be on different ones. A value that isn't settled is left out, and the members' own records have further doubts. On 104 measured levels r²SCAN was 14% of the gap off on average, which passed our mark. It missed on 3d metals on a site and in Ge. On 105 measured levels HSE06 was 13% of the gap off on average, which passed our mark. It missed on 3d metals on a site, on interstitials and in Ge. On 98 measured levels DD-RSH-CAM was 16% of the gap off on average, which passed our mark. It missed on 3d metals on a site, on interstitials, in Ge, on single acceptors, on interstitial hydrogen and on 3d metals. The tests of the method as it's run here weren't blind: the calculation, and our rules for which values count, were refined after results on those cases had been seen, though nothing was fitted to them. In earlier blind tests against measurement, all three passed our mark on hydrogen and missed it on single donors, and r²SCAN passed it on 3d metals and missed it on single acceptors. A level in the gap is never negative, so the tally of signs says nothing here."], "members": [{"member": "Sb2Te3 (R-3m)", "note": "None is counted, though there may be one, in r²SCAN+rVV10. It isn't settled in DD-RSH-CAM.", "HSE06": 0.17}, {"member": "BiSbTe3 (P2/m)", "note": "It isn't settled in DD-RSH-CAM.", "r²SCAN+rVV10": 0.58, "HSE06": 0.39}, {"member": "Sb2S3 (Pnma)", "note": "It was also given starting structures that our other runs suggested, which other members may have lacked.", "r²SCAN+rVV10": 1.38, "HSE06": 1.08, "DD-RSH-CAM": 0.8}], "agreement": {"margin": 0.05, "all methods": {"on_each_member's_sign": {"agree": 2, "disagree": 0}, "on_each_pair's_order": {"agree": 1, "disagree": 0}}, "r²SCAN+rVV10 against HSE06": {"on_each_member's_sign": {"agree": 2, "disagree": 0}, "on_each_pair's_order": {"agree": 1, "disagree": 0}, "mean_difference": 0.245, "mean_absolute_difference_as_percent_of_the_mean_size": 33.3, "mean_absolute_difference_in_changes_between_members_as_percent_of_their_mean_size": 15.9}}}, {"quantity": "formation energy from the elements at 0 K, with the Fermi level in mid-gap, in eV", "methods_and_checks": ["The guest comes from its element at 0 K, and any atom that it replaces returns to its own, so no compound limits their chemical potentials. The Fermi level is in the middle of HSE06's gap, and each method has its own lowest charge there. The elements have r²SCAN's structures and magnetic orders in each method, but for weak moments and moves worth under 0.05 eV, and any change that r²SCAN found in a larger supercell is added in each. Unless it's noted otherwise, the r²SCAN and rev-vdW-DF2 values are VASP's, shifted by our DFT code's difference from it on single points in r²SCAN. The HSE06 value comes from the same code and supercells as its levels, with no dispersion forces. The rev-vdW-DF2 value comes from single points in VASP on r²SCAN's structures and spins, at each charge within 0.5 eV of the lowest in r²SCAN. HSE06's and rev-vdW-DF2's formation energies haven't been checked against measurements."], "members": [{"member": "Sb2Te3 (R-3m)", "note": "The charge in mid-gap is 0 in r²SCAN+rVV10, −1 in HSE06, 0 in rev-vdW-DF2. HSE06's value rests on elemental Cr, and a hybrid is poorly suited to a magnetic metal.", "r²SCAN+rVV10": -0.53, "HSE06": -0.89, "rev-vdW-DF2": 0.06}, {"member": "BiSbTe3 (P2/m)", "note": "HSE06's value rests on elemental Cr, and a hybrid is poorly suited to a magnetic metal.", "r²SCAN+rVV10": -0.4, "HSE06": -0.71, "rev-vdW-DF2": 0.22}, {"member": "Sb2S3 (Pnma)", "note": "HSE06's value rests on elemental Cr, and a hybrid is poorly suited to a magnetic metal. It was also given starting structures that our other runs suggested, which other members may have lacked.", "r²SCAN+rVV10": -1.1, "HSE06": -1.4, "rev-vdW-DF2": -0.42}], "agreement": {"margin": 0.1, "all methods": {"on_each_member's_sign": {"agree": 1, "disagree": 1, "too_close_to_tell": 1}, "on_each_pair's_order": {"agree": 3, "disagree": 0}}, "HSE06 against r²SCAN+rVV10": {"on_each_member's_sign": {"agree": 3, "disagree": 0}, "on_each_pair's_order": {"agree": 3, "disagree": 0}, "mean_difference": -0.323, "mean_absolute_difference_as_percent_of_the_mean_size": 47.8, "mean_absolute_difference_in_changes_between_members_as_percent_of_their_mean_size": 8.6}, "rev-vdW-DF2 against r²SCAN+rVV10": {"on_each_member's_sign": {"agree": 1, "disagree": 1, "too_close_to_tell": 1}, "on_each_pair's_order": {"agree": 3, "disagree": 0}, "mean_difference": 0.63, "mean_absolute_difference_as_percent_of_the_mean_size": 93.1, "mean_absolute_difference_in_changes_between_members_as_percent_of_their_mean_size": 12.9}}}]}